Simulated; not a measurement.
{"formula": "Cu3MoO3F3", "space_group": "R3", "property": "piezoelectric response", "method": {"name": "r²SCAN, from the Berry phases and stresses of strained cells, the Born charges and the vibrations at Γ, at 0 K", "program": "dft", "known_error": "In our tests of r²SCAN on three crystals like wurtzite, d₃₃ was 2 to 20% from the measured one, and a soft crystal's coefficients, or those whose electrons' and atoms' parts largely cancel, can be much further off."}, "notes": ["The coefficients are the independent ones of one domain, in Voigt's notation, with x along a and y in the plane of a and b. e is for a held strain, and d for a free crystal. Both change sign in the inverted crystal.", "The remaining notes are on the crystal's structure and ground state.", "r²SCAN binds monovalent Cu in oxides too weakly against divalent Cu and the metal, by about 0.1 eV for each Cu atom in our test against measurement. So it makes Cu₂O unstable against CuO and Cu, though the real one is stable.", "r²SCAN puts Cu's and Ag's filled d levels too high, so such a compound's gap is typically 0.8 to 1.5 eV too narrow, and can close."], "caution": "The crystal's structure or ground state is in some doubt; see the notes after the results.", "values": {"largest_longitudinal_e_C_per_m2": null, "largest_longitudinal_d_pC_per_N": null, "largest_shear_d_pC_per_N": null, "size_of_hydrostatic_d_pC_per_N": null, "largest_longitudinal_g_mV_m_per_N": null, "largest_thickness_coupling_k2_percent": null, "largest_shear_thickness_coupling_k2_percent": null, "largest_clamped_film_e31f_C_per_m2": null, "largest_harvesting_figure_GPa": null, "e_C_per_m2": null, "d_pC_per_N": null}, "structure": {"cell": {"a": 5.451, "c": 13.937}, "sites": [["Cu", "3a", 0, 0, 0], ["Cu", "3a", 0, 0, 0.1985], ["Cu", "3a", 0, 0, 0.5399], ["Mo", "3a", 0, 0, 0.7918], ["O", "9b", 0.0012, 0.2963, 0.8528], ["F", "9b", 0.0564, 0.6672, 0.358]], "relaxed_in": "r²SCAN", "starting_structure": "a calculated one from the Open Quantum Materials Database"}, "ground_state": {"method": "r²SCAN", "program": "dft", "energy_above_hull_meV_per_atom": 93, "magnetic_order": "none"}, "notes_on_the_results": {"notes": ["No reliable coefficients were found. With the atoms free, the lowest eigenvalue of the elastic constants, which counts a shear's constant twice, is −10.6 GPa, and still −4.8 GPa with the vibrations and strains stiffened by their likely error, so in this method the structure is mechanically unstable. The lowest eigenvalue belongs to a strain in the proportions ε₄ = ε₆ = 1, with x along a and y in the plane of a and b. What the strained cells gave in r²SCAN follows. Those numbers are for a cell that is held in this shape, and don't count as results. Elastic constants, with the atoms free and no field: C₁₁ = 123, C₁₂ = 119, C₁₃ = 33.6, C₃₃ = 60.9, C₄₄ = 2.0, C₁₄ = 0.0 and C₁₅ = 7.2 GPa. Piezoelectric stress coefficients, with x along a and y in the plane of a and b: e₁₁ = 0.23, e₁₄ = 0.01, e₁₅ = −0.15, e₂₂ = −0.41, e₃₁ = −0.13 and e₃₃ = −0.76 C/m².", "The remaining notes are on the crystal's structure and ground state.", "The crystal's relaxation moved far from the starting structure."]}, "run_times": {"this_property": ["r²SCAN DFPT Γ-point phonons, permittivity and Born charges with their ground state (10 atoms, 6×6×6 k-mesh, further k-points of its own for the field's response): 81 s on 16 vCPUs (Intel Xeon).", "r²SCAN single point with Berry-phase polarisation (10 atoms, 9×9×9 k-mesh): 50 s on 4 vCPUs (Intel Xeon).", "r²SCAN single point with Berry-phase polarisation, 4 runs (10 atoms, 9×9×9 k-mesh): 20 to 33 s each on 16 vCPUs, summing to 1.9 min.", "Together these used 55 vCPU-minutes."]}}